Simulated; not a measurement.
{"formula": "Rb3Sr2CaCl9", "space_group": "P-3m1", "property": "orbital make-up of the electronic states", "method": {"name": "r²SCAN+rVV10, with Löwdin's projections of the states", "program": "our DFT code", "known_error": "In our tests on 61 crystals, our DFT code and VASP agreed within 0.05 eV on a centre and 1 point on a share nine times in ten, but another choice of orbitals often changes a share by 10 to 60% of itself, and typically moves a centre by 0.1 eV, or by 0.3 for an early metal's d and 0.7 for a metal's p."}, "notes": ["Our DFT code projects the states on free atoms' orbitals, made orthogonal by Löwdin's method, and our own script averages over energy, so counts and shares are approximate.", "A shell's centre is the mean energy of the middle 80% of its filled states, over all its element's atoms, and its marks are the means around their 10% and 90% points. Its count includes its share of the bonds, so a formally empty shell has one too.", "Energies are from the valence-band top, and states are counted down to −17 eV. A shell may have gaps between its marks, so its centre is a mean and needn't be a level. Weight in a distant band can pull a mark far out, and the centre too.", "The shares of the highest filled and the lowest empty state are means over any states that are degenerate with them. Those within 0.3 eV can differ, since a flatter band nearby can outweigh that state.", "The empty d shells of Sr and Ca are projected on for the shares, and not for the counts.", "The d shells of Sr and Ca are wide enough to take in part of the neighbours' states, so their weight in the filled states can be too high.", "These states are calculated without spin–orbit coupling, which would split Rb 4p.", "The remaining notes are on the crystal's structure and ground state.", "The gap of a halide in r²SCAN+rVV10 is typically 25 to 35% too narrow, by our tests."], "caution": "Some of these results are doubtful; see the notes after them.", "structure": {"cell": {"a": 7.785, "c": 9.571}, "sites": [["Rb", "1a", 0, 0, 0], ["Rb", "2d", "1/3", "2/3", 0.3393], ["Sr", "2d", "1/3", "2/3", 0.8267], ["Ca", "1b", 0, 0, 0.5], ["Cl", "3e", 0.5, 0, 0], ["Cl", "6i", 0.1626, 0.8374, 0.6596]], "relaxed_in": "r²SCAN+rVV10", "starting_structure": "a calculated one from the Alexandria database"}, "values": {"filled_shells": {"Rb 4p": {"electrons_per_atom": 6.0, "centre_eV": -9.0, "lower_mark_eV": -9.0, "upper_mark_eV": -9.0}, "Cl 3p": {"electrons_per_atom": 5.8, "centre_eV": -0.87, "lower_mark_eV": -1.6, "upper_mark_eV": -0.2}}, "shares_within_0.3_eV_of_the_valence_band_top_percent": {"Cl 3p": 99, "the rest": 1}, "shares_within_0.3_eV_of_the_conduction_band_bottom_percent": {"Cl 3p": 2, "the rest": 98}, "shares_of_the_highest_filled_state_percent": {"Cl 3p": 100}, "shares_of_the_lowest_empty_state_percent": {"the rest": 100}}, "ground_state": {"method": "r²SCAN+rVV10", "program": "our DFT code", "energy_above_hull_meV_per_atom": 74, "magnetic_order": "none"}, "notes_on_the_results": {"notes": ["The highest energy at which Rb 4p holds most of the states is −8.97 eV, and the next band begins 6.65 eV above that.", "The rest of the states lies in shells that aren't named, such as most elements' outer s, or in no orbital, as between the atoms. At the conduction-band bottom it is so large that the named shells are a poor description. Most metals' empty p shells aren't projected on, so their neighbours' counts and shares take in part of that weight."]}, "run_times": {"this_property": ["Our DFT code, r²SCAN+rVV10 single point with density of states, 2 runs (15 atoms, 48 k-points, 486-point k-mesh for the density of states): 19 s each on 16 vCPUs (Intel Xeon).", "Of these, the runs added for the analysis of the shells (methods run: r²SCAN+rVV10) used 5.1 vCPU-minutes.", "Of these, the runs added for the analysis of the band edges (methods run: r²SCAN+rVV10) used 5.1 vCPU-minutes.", "A calculation may also rest on runs that weren't added for it."]}}